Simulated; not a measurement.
{"formula": "MgSi2B12", "space_group": "Pnma", "property": "point defect", "of": {"defect": "Ge on Si's site", "site": ["Si", "4c", 0.4155, 0.25, 0.1012]}, "method": {"name": "r²SCAN supercell at one k-point, searched from several starting structures in PBEsol, corrected for its size, and set against HSE06's band edges", "program": "VASP 6.6.1, with our DFT code for the band edges and the permittivity, and pydefect 0.10.1 for the correction"}, "notes": ["An electron that might trap itself beside it wasn't sought. Only the nearest neighbours are listed, so longer bonds may be left out. HSE06 often makes so wide a gap too narrow, by a few tenths of an eV or, in the widest, by over 2 eV, so levels may lie further from one edge or both than is given, and one just inside the true gap may be missed. The edges' error also passes into the formation energies of charged states, and of those with a shallow or localised carrier.", "The remaining notes are on the crystal's structure and ground state.", "The gap in r²SCAN is typically 20 to 30% too narrow, by our tests."], "values": {"host_band_gap_eV": 2.64, "stable_charges": [0], "transition_levels": [], "formation_energy_with_fermi_level_at_valence_band_top_eV": {"0": 0.03}, "formation_energy_with_fermi_level_in_mid_gap_eV": 0.03, "growth_for_these_energies": {"favours_the_defect": "most", "chemical_potentials_from_elements_at_0_K_eV": {"Ge": 0.0, "Si": -0.31}, "in_equilibrium_with": ["elemental Ge", "solid MgB₇ from the Materials Project", "solid GeB₃ (structure by analogy)"]}}, "structure": {"cell": {"a": 11.003, "b": 6.113, "c": 8.377}, "sites": [["Mg", "4c", 0.0709, 0.25, 0.1589], ["Si", "4c", 0.0817, 0.25, 0.8679], ["Si", "4c", 0.4155, 0.25, 0.1012], ["B", "4c", 0.1007, 0.25, 0.4454], ["B", "4c", 0.1534, 0.25, 0.6487], ["B", "4c", 0.3526, 0.25, 0.3454], ["B", "4c", 0.403, 0.25, 0.5569], ["B", "8d", 0.1693, 0.5148, 0.9668], ["B", "8d", 0.1728, 0.017, 0.5301], ["B", "8d", 0.2082, 0.5919, 0.1662], ["B", "8d", 0.213, 0.091, 0.3335]], "relaxed_in": "r²SCAN", "starting_structure": "a measured one from the Crystallography Open Database"}, "ground_state": {"method": "r²SCAN", "program": "our DFT code", "energy_above_hull_meV_per_atom": 0, "magnetic_order": "none"}, "notes_on_the_results": {"notes": ["Charges from +2 to −2 were calculated, in a supercell of 120 atoms whose images lie 10.4 Å apart. There, at one mean-value k-point, away from Γ, VASP relaxed 16 defect structures with PBEsol, and then, with r²SCAN, the best at each charge that the defect held. A relaxation stops, often at its first step in the second functional, once it is predicted to gain under 4 meV more in the first or 8 meV in the second, and that gain is counted. One that runs out of steps may have up to 50 meV left. The size correction (after Kumagai and Oba) uses a static permittivity of 9.2 to 11.9 by axis. Of two sites it is on the one that is lowest at a charge of 0, by 0.04 eV in PBEsol. Its other charges were started only there, and on another site its levels may differ.", "Aligned by the mean electrostatic potential, HSE06's valence-band top lies 0.44 eV below r²SCAN's, and its conduction-band bottom 0.08 eV above r²SCAN's, whose gap is 2.11 eV with the supercell's settings. Unless it is said below, a deep level stays put while those edges move, so its depth changes by that edge's shift.", "The defect is neutral at every Fermi level, with no level in the gap.", "At a charge of 0, it has 4 B at 2.02 to 2.20 Å, where Si had 4 B at 1.99 to 2.16 Å."], "on_the_method": {"known_error": "This sort of defect wasn't checked systematically, but donors' levels deeper than 0.1 eV were 0.4 eV from measured ones on average, and anion vacancies' 0.6 eV; formation energies were 0.5 eV off for Schottky and Frenkel pairs, nearly all in halides, and a like calculation of neutral oxygen vacancies was 0.8 eV off."}}, "run_times": {"this_property": ["Our DFT code, r²SCAN single point (60 atoms, 16 k-points): 11 s on 4 vCPUs (AMD EPYC).", "Our DFT code, HSE06 single point with band energies (60 atoms, 16 k-points, bands at 4 k-points): 3.1 min on 32 vCPUs (AMD EPYC).", "Our DFT code, r²SCAN single point with band energies (60 atoms, 54 k-points, bands at 4 k-points): 25 s on 16 vCPUs (Intel Xeon).", "Our DFT code, r²SCAN DFPT Γ-point phonons, permittivity and Born charges with their ground state (60 atoms, 36 k-points, further k-points of its own for the field's response): 2.7 min on 16 vCPUs (Intel Xeon).", "pydefect, finite-size charge corrections, 12 runs: 2 to 4 s each on 4 vCPUs (AMD EPYC), summing to 36 s.", "Its runs, timed or not, include those on the perfect crystal, and any on an element, but not those behind its hull of competing phases."]}}